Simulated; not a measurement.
{"formula": "Hg3Po2Br2", "space_group": "I2_13", "property": "orbital make-up of the electronic states", "method": {"name": "r²SCAN+rVV10, with Löwdin's projections of the states", "program": "our DFT code", "known_error": "In our tests on 61 crystals, our DFT code and VASP agreed within 0.05 eV on a centre and 1 point on a share nine times in ten, but another choice of orbitals often changes a share by 10 to 60% of itself, and typically moves a centre by 0.1 eV, or by 0.3 for an early metal's d and 0.7 for a metal's p."}, "notes": ["Our DFT code projects the states on free atoms' orbitals, made orthogonal by Löwdin's method, and our own script averages over energy, so counts and shares are approximate.", "A shell's centre is the mean energy of the middle 80% of its filled states, over all its element's atoms, and its marks are the means around their 10% and 90% points. Its count includes its share of the bonds, so a formally empty shell has one too.", "Energies are from the valence-band top, and states are counted down to −17 eV. A shell may have gaps between its marks, so its centre is a mean and needn't be a level. Weight in a distant band can pull a mark far out, and the centre too.", "The shares of the highest filled and the lowest empty state are means over any states that are degenerate with them. Those within 0.3 eV can differ, since a flatter band nearby can outweigh that state.", "These states are calculated without spin–orbit coupling, which would split Br 4p, Hg 5d and Po 6p.", "The remaining notes are on the crystal's structure and ground state.", "Nearly all the compounds of Po from which the hull is built are copies of like elements' compounds, so a missing competing phase is likelier than usual.", "Without spin–orbit coupling, the gap in r²SCAN+rVV10 of a compound of Pb, Bi or Po can be far wider than the real one, as it is in PbTe and Bi₂Te₃.", "With spin–orbit coupling a gap in r²SCAN+rVV10 is usually too narrow, so it needn't be nearer the real one than the gap without."], "caution": "Some of these results are doubtful; see the notes after them.", "values": {"filled_shells": {"Hg 5d": {"electrons_per_atom": 9.9, "centre_eV": -5.91, "lower_mark_eV": -6.4, "upper_mark_eV": -5.5}, "Po 6p": {"electrons_per_atom": 4.4, "centre_eV": -1.72, "lower_mark_eV": null, "upper_mark_eV": -0.3}, "Br 4p": {"electrons_per_atom": 5.7, "centre_eV": -1.34, "lower_mark_eV": -3.5, "upper_mark_eV": -0.2}}, "shares_within_0.3_eV_of_the_valence_band_top_percent": {"Br 4p": 58, "Po 6p": 29, "Hg 5d": 4, "the rest": 8}, "shares_within_0.3_eV_of_the_conduction_band_bottom_percent": {"Po 6p": 44, "Br 4p": 3, "Hg 5d": 1, "the rest": 52}, "shares_of_the_highest_filled_state_percent": {"Br 4p": 62, "Po 6p": 24, "Hg 5d": 5, "the rest": 9}, "shares_of_the_lowest_empty_state_percent": {"Po 6p": 42, "Br 4p": 2, "Hg 5d": 1, "the rest": 54}}, "structure": {"cell": {"a": 9.669}, "sites": [["Hg", "12b", 0.3077, 0, 0.25], ["Po", "8a", 0.2852, 0.2852, 0.2852], ["Br", "8a", 0.0204, 0.0204, 0.0204]], "relaxed_in": "r²SCAN+rVV10", "starting_structure": "a guess, made by putting other elements into another crystal's structure, with its cell estimated from like compounds, by learned potentials and a fit to DFT's volumes"}, "ground_state": {"method": "r²SCAN+rVV10", "program": "our DFT code", "energy_above_hull_meV_per_atom": 0, "magnetic_order": "none"}, "notes_on_the_results": {"notes": ["Part of Po 6p lies far down, among the s bands, which pull its lower mark down to −5.0 eV, so that isn't given as a value.", "The rest of the states lies in shells that aren't named, such as most elements' outer s, or in no orbital, as between the atoms. At the conduction-band bottom it is so large that the named shells are a poor description. Most metals' empty p shells aren't projected on, so their neighbours' counts and shares take in part of that weight."]}, "run_times": {"this_property": ["Our DFT code, r²SCAN+rVV10 single point with density of states (14 atoms, 4×4×4 k-mesh, 8×8×8 k-mesh for the density of states): 59 s on 16 vCPUs (Intel Xeon)."]}}